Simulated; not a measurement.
{"series": "Competing phases: rutile TiO₂ with 3 M for Ti and 1 Li for Ti in 16 formula units, in the lowest arrangement found, stress-free", "what_changes": "M", "about": "These values are gathered from the members' own records, and the series may have further members that aren't given here. A pair of members is compared in the methods that have both. The methods disagree on it if two put it in opposite orders, each by more than any stated margin, and it's otherwise too close to tell if one is within that margin. Signs are counted likewise. A percentage is null where the mean size is within the margin. Agreement between methods doesn't show that they're right.", "quantities": [{"quantity": "the anatase phase's energy over the rutile one's, in meV per formula unit", "methods_and_checks": ["DFT in VASP at 0 K, in small ordered cells, from structures that the learned potential PET-MAD proposed. Each functional has its own relaxations, but for HSE06, which is on the r²SCAN+rVV10 structures. Of the checks against measurements that bear on such cells, r²SCAN+rVV10 passed none and missed 1, as the members' records say. A doped cell is one arrangement in one shape of cell, either of which can decide the sign of a change. Every method here puts undoped anatase, brookite and α-PbO₂-type TiO₂ below rutile, though all three are measured to lie above it."], "members": [{"member": "P", "note": "As the cell repeats, its added Li and P atoms form endless sheets of sites under 4.7 Å apart. ", "r²SCAN+rVV10": 19.1, "PBEsol": -28.6, "LDA": 6.6, "HSE06": -61.9}, {"member": "Sb", "note": "As the cell repeats, its added Sb and Li atoms form an endless network of sites under 4.7 Å apart. ", "r²SCAN+rVV10": 78.2, "PBEsol": 16.1, "LDA": 48.5, "HSE06": -7.8}, {"member": "Ta", "note": "As the cell repeats, its added Ta and Li atoms form endless rows of sites under 4.7 Å apart. ", "r²SCAN+rVV10": 22.8, "PBEsol": -34.1, "LDA": -4.3, "HSE06": -64.8}, {"member": "V", "note": "As the cell repeats, its added V and Li atoms form endless rows of sites under 4.7 Å apart.", "r²SCAN+rVV10": -2.9, "PBEsol": -55.5, "LDA": -28.5, "HSE06": -84.9}], "agreement": {"margin": 1.5, "all methods": {"on_each_member's_sign": {"agree": 1, "disagree": 3}, "on_each_pair's_order": {"agree": 5, "disagree": 1}}, "PBEsol against r²SCAN+rVV10": {"on_each_member's_sign": {"agree": 2, "disagree": 2}, "on_each_pair's_order": {"agree": 5, "disagree": 1}, "mean_difference": -54.8, "mean_absolute_difference_as_percent_of_the_mean_size": 178.3, "mean_absolute_difference_in_changes_between_members_as_percent_of_their_mean_size": 19.2}, "LDA against r²SCAN+rVV10": {"on_each_member's_sign": {"agree": 3, "disagree": 1}, "on_each_pair's_order": {"agree": 5, "disagree": 1}, "mean_difference": -23.7, "mean_absolute_difference_as_percent_of_the_mean_size": 77.2, "mean_absolute_difference_in_changes_between_members_as_percent_of_their_mean_size": 21.5}, "HSE06 against r²SCAN+rVV10": {"on_each_member's_sign": {"agree": 1, "disagree": 3}, "on_each_pair's_order": {"agree": 5, "disagree": 1}, "mean_difference": -84.2, "mean_absolute_difference_as_percent_of_the_mean_size": 273.7, "mean_absolute_difference_in_changes_between_members_as_percent_of_their_mean_size": 9.6}}}, {"quantity": "the α-PbO₂-type phase's energy over the rutile one's, in meV per formula unit", "methods_and_checks": ["DFT in VASP at 0 K, in small ordered cells, from structures that the learned potential PET-MAD proposed. Each functional has its own relaxations, but for HSE06, which is on the r²SCAN+rVV10 structures. Of the checks against measurements that bear on such cells, r²SCAN+rVV10 passed none and missed 1, as the members' records say. A doped cell is one arrangement in one shape of cell, either of which can decide the sign of a change. Every method here puts undoped anatase, brookite and α-PbO₂-type TiO₂ below rutile, though all three are measured to lie above it."], "members": [{"member": "P", "note": "As the cell repeats, its added Li and P atoms form endless sheets of sites under 4.7 Å apart. The α-PbO₂-type cell is partly rebuilt, since its framework has 1 bond that the ideal phase lacks.", "r²SCAN+rVV10": -31.1, "PBEsol": -14.6, "LDA": -35.9, "HSE06": 3.8}, {"member": "Sb", "note": "As the cell repeats, its added Sb and Li atoms form an endless network of sites under 4.7 Å apart. ", "r²SCAN+rVV10": 2.7, "PBEsol": 5.1, "LDA": -2.6, "HSE06": 18.8}, {"member": "Ta", "note": "As the cell repeats, its added Ta and Li atoms form endless rows of sites under 4.7 Å apart. ", "r²SCAN+rVV10": -18.0, "PBEsol": -13.7, "LDA": -20.7, "HSE06": -2.5}, {"member": "V", "note": "As the cell repeats, its added V and Li atoms form endless rows of sites under 4.7 Å apart.", "r²SCAN+rVV10": -20.9, "PBEsol": -14.8, "LDA": -23.2, "HSE06": 1.5}], "agreement": {"margin": 1.5, "all methods": {"on_each_member's_sign": {"agree": 1, "disagree": 2, "too_close_to_tell": 1}, "on_each_pair's_order": {"agree": 3, "disagree": 3}}, "PBEsol against r²SCAN+rVV10": {"on_each_member's_sign": {"agree": 4, "disagree": 0}, "on_each_pair's_order": {"agree": 3, "disagree": 0, "too_close_to_tell": 3}, "mean_difference": 7.32, "mean_absolute_difference_as_percent_of_the_mean_size": 40.3, "mean_absolute_difference_in_changes_between_members_as_percent_of_their_mean_size": 42.3}, "LDA against r²SCAN+rVV10": {"on_each_member's_sign": {"agree": 3, "disagree": 1}, "on_each_pair's_order": {"agree": 6, "disagree": 0}, "mean_difference": -3.77, "mean_absolute_difference_as_percent_of_the_mean_size": 20.8, "mean_absolute_difference_in_changes_between_members_as_percent_of_their_mean_size": 10.6}, "HSE06 against r²SCAN+rVV10": {"on_each_member's_sign": {"agree": 2, "disagree": 1, "too_close_to_tell": 1}, "on_each_pair's_order": {"agree": 3, "disagree": 3}, "mean_difference": 22.2, "mean_absolute_difference_as_percent_of_the_mean_size": 122.3, "mean_absolute_difference_in_changes_between_members_as_percent_of_their_mean_size": 61.8}}}]}